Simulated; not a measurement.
{"formula": "Ge2SeS", "space_group": "Pmc2_1", "property": "vacancy", "of": {"defect": "S vacancy", "charge": 0}, "method": {"name": "r²SCAN+rVV10 supercell, relaxed in a fixed cell", "program": "dft", "known_error": "In 25 pure metals the vacancy's energy was 0.3 eV from the measured one on average and up to 1.1 eV off, and five vacancies other than O's in compounds with a gap were 0.2 to 1.1 eV too low; no alloy or metallic compound was checked, and of magnetic compounds only two oxides, whose O vacancies were 0.3 and 0.9 eV too high."}, "notes": ["It is in a supercell of 64 atoms that repeats every 11.7 Å.", "In the compound the chemical potential of S is at most its element's, and wherever it is lower, the vacancy costs less by as much.", "Only the neutral defect was calculated, though in a crystal with a gap a charged one may cost less.", "The remaining notes are on the crystal's structure and ground state.", "The gap in r²SCAN+rVV10 is typically 20 to 30% too narrow, by our tests."], "values": {"formation_energy_with_its_atom_put_in_its_element_eV": 2.54, "the_same_with_no_atom_moved_eV": 2.86, "element_as": "orthorhombic S₈ (space group Fddd)", "change_of_net_moment_muB": 0.0}, "structure": {"cell": {"a": 3.703, "b": 4.499, "c": 10.748}, "sites": [["Ge", "2a", 0, 0.1086, 0], ["Ge", "2b", 0.5, 0.3558, 0.2485], ["Se", "2a", 0, 0.2617, 0.7685], ["S", "2b", 0.5, 0.2392, 0.4682]], "relaxed_in": "r²SCAN+rVV10", "starting_structure": "a calculated one from the Materials Project"}, "ground_state": {"method": "r²SCAN+rVV10", "program": "dft", "energy_above_hull_meV_per_atom": 31, "magnetic_order": "none"}, "notes_on_the_results": {"notes": ["Relaxing moves the nearest atoms: 3 Ge by 0.34 Å inwards on average. The distances that shorten by 0.4 Å or more, to under 3.6 Å, are 2 Ge–Ge from 3.89 to 3.24 Å and 1 Ge–Ge from 3.70 to 3.24 Å.", "The crystal's gap in r²SCAN+rVV10 is 1.24 eV, and the vacancy leaves no level deep in it, and no free electrons or holes. Its empty levels lie down to about 0.2 eV under the conduction band, and its filled levels lie in the valence band or near it, so any electrons that it frees lie that low, which doesn't rule out a deep donor.", "A learned potential (PET-OMat) gave DFT its first guess, and found no other low minimum by pushing the atoms around this vacancy. From the undistorted crystal, DFT reached the same energy."]}, "run_times": {"this_property": ["The learned potential PET-OMat, relaxations of a supercell with a vacancy (63 atoms, 1 defect position): 43 s on 16 vCPUs (AMD EPYC).", "r²SCAN+rVV10 relaxation in a fixed cell, 3 runs (9 k-points): from 45 s (64 atoms, 5 steps) to 75 s (63 atoms, 9 steps) on 16 vCPUs (AMD EPYC), summing to 3.2 min.", "r²SCAN+rVV10 single point, 6 runs (63 atoms): from 28 s (9 k-points) to 70 s (9 k-points, spin-polarised) on 16 vCPUs (AMD EPYC), summing to 5.5 min.", "r²SCAN+rVV10 single point, 2 runs (8 atoms): 13 s (72 k-points) and 15 s (128 k-points) on 4 vCPUs (AMD EPYC).", "Together these used 2.5 vCPU-hours.", "Its runs, timed or not, include those on the perfect crystal, but not any shared ones behind its element's energy."]}}